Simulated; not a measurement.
{"formula": "Ca3SbP", "space_group": "Cmcm", "property": "refractive index and optical absorption", "method": {"name": "r²SCAN+rVV10 by independent particles, moved to HSE06's gap, without excitons, local fields, phonons or spin–orbit coupling", "program": "dft", "known_error": "In our tests on 54 crystals with direct gaps over 1.2 eV, it missed the refractive index measured below the gap by 3% on average, while Abbe numbers were about a quarter too high, and absorption near the edge was often only half the measured."}, "notes": ["If p, d or f levels of Sb form a band edge, spin–orbit coupling mixes them, which can brighten a weak or forbidden transition, though not one that parity forbids, and can shrink the spread between polarisations.", "The onsets share the error of HSE06's gap. In our tests on 150 semiconductors to which it gave 1 to 4 eV, HSE06 missed the measured gap by 0.3 eV on average, and was up to about 1 eV too narrow in ionic ones.", "The remaining notes are on the crystal's structure and ground state.", "Without spin–orbit coupling, a narrow gap in r²SCAN+rVV10 of a compound of Sb, Te, Hg or Tl can be too wide as well as too narrow."], "caution": "Some of these results are doubtful; see the notes after them.", "structure": {"cell": {"a": 4.317, "b": 13.891, "c": 9.914}, "sites": [["Ca", "4c", 0, 0.0904, 0.25], ["Ca", "8f", 0, 0.3656, 0.0567], ["Sb", "4c", 0, 0.7503, 0.25], ["P", "4a", 0, 0, 0]], "relaxed_in": "r²SCAN+rVV10", "starting_structure": "a calculated one from the Alexandria database"}, "values": {"refractive_index_at_long_wavelengths": 2.84, "electronic_permittivity": 8.07, "refractive_index_at_589_nm": 3.34, "refractive_index_at_589_nm_by_polarisation": {"along a": 3.13, "along b": 3.52, "along c": 3.37}, "birefringence_at_long_wavelengths": 0.126, "birefringence_at_589_nm": 0.392, "abbe_number": null, "onset_of_direct_absorption_at_1_per_μm_eV": 1.39, "onset_above_band_gap_eV": 0.31, "onset_of_direct_absorption_at_10_per_μm_eV": 2.38, "direct_absorption_at_589_nm_per_μm": 7.5, "efficiency_of_an_ideal_solar_cell_0.5_μm_thick_by_direct_absorption_percent": 24.9}, "ground_state": {"method": "r²SCAN+rVV10", "program": "dft", "energy_above_hull_meV_per_atom": 29, "magnetic_order": "none"}, "notes_on_the_results": {"notes": ["Every transition is moved up by 0.24 eV, which makes the least direct gap 1.09 eV, as in HSE06. That is also its band gap, to within 0.02 eV.", "The transition across r²SCAN+rVV10's least direct gap, at Γ, is weak: its Kane energy 2|p|²/m is 0.13 eV, as a mean over polarisations (0.40 along a, 0.00 along b and 0.00 along c). The first transition at that point whose mean Kane energy is 1 eV or more lies 0.93 eV higher.", "Direct absorption that is under 1 per μm, but can still matter in a thick piece, begins at the least direct gap of 1.09 eV.", "Some polarisation reaches 1 per μm at 1.35 eV, and at 2.06 eV all of them do, a spread of 0.71 eV. By axis, it is first reached at 1.35 eV along a, 1.66 eV along b and 2.06 eV along c.", "Up to 8 eV, the mean ε₂, smoothed by 0.1 eV, has a peak of 13 at 3.3 eV.", "Light of 589 nm lies above the direct gap, so the index there is the real part of a complex one, which we haven't tested and which can change fast with the wavelength. The mean index rises by 0.3894 from 656 to 486 nm, for an Abbe number of 6.0, which doesn't count, since the crystal absorbs at or near those wavelengths.", "Sunlight (AM1.5G) offers 44.7 mA/cm² above the band gap of 1.08 eV, of which a film 500 nm thick on a mirror, with no reflection at its front, absorbs 34.8. With only the radiative loss of a perfect absorber with that gap, a film's efficiency would be 24.9%.", "The remaining notes are on the crystal's structure and ground state.", "The crystal lies 29 meV per atom above another structure of this formula, one from Alexandria in space group Pnma."]}, "run_times": {"this_property": ["HSE06 single point with band energies (10 atoms, 81 k-points, bands at 5 k-points): 41 s on 16 vCPUs (Intel Xeon).", "r²SCAN+rVV10 single point with independent-particle optics (10 atoms, 120 k-points, 60-point k-mesh for the optics, 133 bands, k·p interpolation between the k-points): 2.0 min on 4 vCPUs (Intel Xeon).", "r²SCAN+rVV10 single point with independent-particle optics (10 atoms, 120 k-points, 1 k-point for the optics, 47 empty bands): 53 s on 4 vCPUs (Intel Xeon).", "Together these used 23 vCPU-minutes."]}}